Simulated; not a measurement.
{"formula": "Ca11Au4In9", "space_group": "Cmmm", "property": "orbital make-up of the electronic states", "method": {"name": "r²SCAN, with Löwdin's projections of the states", "program": "our DFT code", "known_error": "In our tests on 61 crystals, our DFT code and VASP agreed within 0.05 eV on a centre and 1 point on a share nine times in ten, but another choice of orbitals often changes a share by 10 to 60% of itself, and typically moves a centre by 0.1 eV, or by 0.3 for an early metal's d and 0.7 for a metal's p."}, "notes": ["Our DFT code projects the states on free atoms' orbitals, made orthogonal by Löwdin's method, and our own script averages over energy, so counts and shares are approximate.", "A shell's centre is the mean energy of the middle 80% of its filled states, over all its element's atoms, and its marks are the means around their 10% and 90% points. Its count includes its share of the bonds, so a formally empty shell has one too.", "Energies are from the Fermi level, and states are counted down to −12 eV, or −17 for In 5s and In 5p. A shell may have gaps between its marks, so its centre is a mean and needn't be a level. Weight in a distant band can pull a mark far out, and the centre too.", "Densities of states are of both spins, and are converged to about 5%, except beside narrow peaks and in dips. Those at the Fermi level are averaged over about 0.1 eV, so beside a steep edge they take in its tail.", "The rest of the states lies in shells that aren't named, such as most elements' outer s, or in no orbital, as between the atoms. Most metals' empty p shells aren't projected on, so their neighbours' counts and shares take in part of that weight.", "The empty d shell of Ca is projected on for the shares, and not for the counts.", "The d shell of Ca is wide enough to take in part of the neighbours' states, so its weight at the Fermi level can be too high.", "These states are calculated without spin–orbit coupling, which would split Au 5d and In 5p."], "values": {"filled_shells": {"Au 5d": {"electrons_per_atom": 9.8, "centre_eV": -4.81, "lower_mark_eV": -5.3, "upper_mark_eV": -4.2}, "In 5s": {"electrons_per_atom": 1.5, "centre_eV": -5.26, "lower_mark_eV": -7.1, "upper_mark_eV": -2.3}, "In 5p": {"electrons_per_atom": 2.8, "centre_eV": -1.7, "lower_mark_eV": -5.0, "upper_mark_eV": -0.4}}, "states_at_the_fermi_level_per_eV_per_atom": 0.44, "mean_states_per_eV_per_atom_in_ranges_from_the_fermi_level": {"−1.5 to 0 eV": 0.55, "−0.3 to 0 eV": 0.46, "0 to 0.3 eV": 0.42, "0 to 1.5 eV": 0.42}, "shares_at_the_fermi_level_percent": {"In 5p": 40, "Ca 3d": 38, "In 5s": 3, "Au 5d": 1, "the rest": 18}, "states_at_the_fermi_level_per_eV_per_atom_of_its_element": {"Ca 3d": 0.37, "Au 5d": 0.038, "In 5s": 0.033, "In 5p": 0.47}}, "structure": {"cell": {"a": 15.089, "b": 22.689, "c": 3.69}, "sites": [["Ca", "2a", 0, 0, 0], ["Ca", "4g", 0.3074, 0, 0], ["Ca", "4i", 0, 0.1604, 0], ["Ca", "4i", 0, 0.3734, 0], ["Ca", "8p", 0.2368, 0.174, 0], ["Au", "8q", 0.1544, 0.3979, 0.5], ["In", "2c", 0.5, 0, 0.5], ["In", "8q", 0.101, 0.2665, 0.5], ["In", "8q", 0.1482, 0.0693, 0.5]], "relaxed_in": "r²SCAN", "starting_structure": "a calculated one from the Alexandria database"}, "ground_state": {"method": "r²SCAN", "program": "our DFT code", "energy_above_hull_meV_per_atom": 2, "magnetic_order": "none"}, "notes_on_the_results": {"notes": ["Within 1.5 eV of the Fermi level the density of states, per eV and atom and averaged over about 0.1 eV, is highest (0.64) at −0.85 eV. Within 1.5 eV of the Fermi level it is lowest (0.35) at +0.50 eV."]}, "run_times": {"this_property": ["Our DFT code, r²SCAN single point with density of states, 2 runs (24 atoms, 90 k-points, 648-point k-mesh for the density of states): 3.4 to 4.2 min each on 16 vCPUs (Intel Xeon).", "Of these, the runs added for the analysis of the shells (methods run: r²SCAN) used 67 vCPU-minutes.", "Of these, the runs added for the analysis of the Fermi level (methods run: r²SCAN) used 54 vCPU-minutes.", "A calculation may also rest on runs that weren't added for it."]}}